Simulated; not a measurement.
{"formula": "Ca2NiZn2P3", "space_group": "P6_3/mmc", "property": "relaxed structure and formation energy", "method": {"name": "r²SCAN", "program": "dft", "known_error": "On magnetic metals in our tests, it missed measured formation enthalpies by 0.08 eV per atom and volumes by 2% on average. Its competing phases and elements may have used any of our builds. Put on one zero, their energies agreed within 0.13 meV per atom in nine of ten, but about one magnetic run in fifty ended in another state."}, "notes": ["A learned potential took the relaxation's first steps, and DFT finished it. No distortion of lower symmetry was looked for, except any that an order of spins or orbitals brings, so the crystal may be unstable against one.", "The hull is built from a list of measured and predicted phases of these elements, in the same method. Most of those were relaxed by a learned potential and then loosely by DFT, which in a few left the potential's cell as it was.", "In our tests the cohesive energies of 22 transition metals missed by 0.4 eV per atom on average, and a compound carries its elements' errors in proportion.", "The states at the Fermi level are averaged over about 0.1 eV.", "A label such as P1 counts that element's sites, in the structure's order.", "Our list of phases has no other structure of this formula, so none was compared."], "caution": "Some of these results are doubtful; see the notes after them.", "values": {"formation_energy_eV_per_atom": -0.898, "energy_above_hull_meV_per_atom": 31, "cohesive_energy_eV_per_atom": 3.64, "band_gap_eV": 0.0, "states_at_fermi_level_per_eV_per_atom": 0.25, "unenhanced_sommerfeld_coefficient_mJ_per_K2_per_mol_of_atoms": 0.6, "density_g_per_cm3": 4.08, "volume_Å3_per_atom": 18.43, "magnetic_order": "ferromagnetic", "kind_of_order_is_decided_in_this_method": false, "net_moment_μB_per_formula_unit": 0.32, "dimensions_of_bonding": 3, "is_polar": false, "nearest_neighbours_Å": {"Ni–P": 2.27, "Zn–P": 2.39, "Ca–P": 2.91}, "neighbours": {"Ca": "6 P (3 at 2.91 and 3 at 3.06 Å) and 3 Ni at 3.06 Å [CaP₆ octahedron, angles 80 to 97°]", "Ni": "3 P at 2.27 Å [NiP₃ trigonal plane]", "Zn": "4 P (3 at 2.39 and 1 at 2.53 Å) and 3 Zn at 2.90 Å [ZnP₄ tetrahedron]", "P1": "3 Ni at 2.27 Å and 6 Ca at 3.06 Å", "P2": "4 Zn (3 at 2.39 and 1 at 2.53 Å) and 3 Ca at 2.91 Å"}, "shortest_distances_of_other_pairs_Å": {"Ca–Zn": 3.41, "Ca–Ca": 3.94, "Ni–Ni": 3.94}, "lowest_mixture_of_other_formulas": [{"formula": "CaZn2P2", "space_group": "P-3m1", "share_of_atoms": 0.388, "formation_energy_eV_per_atom": -0.847, "structure_is_from": "the Materials Project"}, {"formula": "Ca2ZnP2", "space_group": "Cmc2_1", "share_of_atoms": 0.372, "formation_energy_eV_per_atom": -1.159, "structure_is_by_analogy": true}, {"formula": "CaNi5P3", "space_group": "Cmcm", "share_of_atoms": 0.214, "formation_energy_eV_per_atom": -0.77, "structure_is_by_analogy": true}, {"formula": "Ni16Zn53", "space_group": "Cmce", "share_of_atoms": 0.027, "formation_energy_eV_per_atom": -0.201, "structure_is_from": "the Materials Project"}], "energy_above_that_mixture_meV_per_atom": 31}, "structure": {"cell": {"a": 3.939, "c": 21.951}, "sites": [["Ca", "4e", 0, 0, 0.157], ["Ni", "2c", "1/3", "2/3", 0.25], ["Zn", "4f", "1/3", "2/3", 0.5411], ["P", "2d", "1/3", "2/3", 0.75], ["P", "4f", "1/3", "2/3", 0.0741]], "relaxed_in": "r²SCAN", "before_relaxation": {"source": "a calculated one, made by putting other elements into a structure from the Materials Project or the Crystallography Open Database and relaxing it with the learned potential PET-OMat", "space_group": "P6_3/mmc", "cell": {"a": 3.974, "c": 21.948}, "sites": [["Ca", "4e", 0, 0, 0.1588], ["Ni", "2c", "1/3", "2/3", 0.25], ["Zn", "4f", "1/3", "2/3", 0.5418], ["P", "2d", "1/3", "2/3", 0.75], ["P", "4f", "1/3", "2/3", 0.0748]]}}, "notes_on_the_results": {"notes": ["Through its 6 P, Ca shares a face with 1 Ca, edges with 6 Ca, 3 Ni and 3 Zn, and corners with 6 Ca (Ca–P–Ca 136°), 3 Ni and 6 Zn. Through its 3 P, Ni shares edges with 6 Ca, and corners with 6 Ca and 6 Ni (Ni–P–Ni 120°). Through its 4 P, Zn shares edges with 3 Ca and 3 Zn, and corners with 6 Ca and 6 Zn (Zn–P–Zn 111°).", "The formation energy is relative to fcc Ca, ferromagnetic fcc Ni, hcp Zn and black P (measured enthalpies usually start from red P or else from white P, which lies higher).", "The magnetic order is undecided, since the lowest states are too close to rank with confidence. DFT often gives a metal weak moments that the real one lacks, so this one's may not be real.", "Its electrons could fill whole bands, but these overlap the next by at least 1.94 eV."]}, "run_times": {"relaxation_and_ground_state": ["The learned potential PET-OMat, first guess at the structure, which DFT may not use (16 atoms): 8 s on 4 vCPUs (AMD EPYC).", "r²SCAN single point, 5 runs (16 atoms): from 13 s (162 k-points, light settings) to 31 s (162 k-points, spin-polarised, light settings) on 4 vCPUs (AMD EPYC), summing to 2.0 min.", "r²SCAN single point, 9 runs (spin-polarised): from 13 s (16 atoms, 288 k-points, light settings) to 88 s (64 atoms, 72 k-points, light settings) on 16 vCPUs (AMD EPYC), summing to 4.3 min.", "r²SCAN relaxation (16 atoms, 200 k-points, spin-polarised, 5 steps): 23 s on 16 vCPUs (AMD EPYC).", "r²SCAN single point with band energies (16 atoms, 507 k-points, bands at 90 k-points, spin-polarised): 21 s on 16 vCPUs (AMD EPYC).", "Together these used 89 vCPU-minutes."]}}